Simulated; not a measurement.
{"material": "amorphous SiO₂/largely crystalline HfO₂ with an oxide layer of 75% La and 25% Sm", "family": "dipole layers between amorphous silica and largely crystalline hafnia", "design": {"dopant": "La", "codopant": "Sm", "share": 25}, "added_cations_1e14_per_cm2": {"La": 5.44, "Sm": 1.81}, "method": "Learned potentials made this structure. NEP89 quenched the two films, and PET-MAD relaxed them, and then, with every mass set to 25 u, melted the middle of the stack at 5000 K, held it at 3200 K for 4.5 ps, cooled it to 1400 K in 9 ps and then to 100 K, and relaxed it. r²SCAN in our DFT code at 500 eV (PAW, Γ point, dipole correction) then relaxed it for up to 12 steps, towards 0.12 eV/Å. Atoms tagged 0 stayed where the potentials put them, and those tagged 2 moved as one body. The undoped stacks' and crystalline oxides' values were calculated beforehand in our DFT code, with the same PAW files. A threshold shift is the vacuum step of a blank, which is the same stack with a layer of HfO₂, less this stack's. The learned potential is poor for open 4f shells, so it melted Y in place of Sm, and only the DFT relaxation tells the two apart. There Sm is trivalent, with its 4f electrons held in the core, so their levels are left out of the gap.", "check_against_measurements": "This method missed its check: for six elements, differences between mean shifts were 0.32 V off, where 0.25 was allowed and predicting no change gives 0.44. That supports a large change's direction, and not its size. The other quantities are unchecked. No measured shift was compared for Sm.", "limits": "There is no silicon channel, gate metal or fixed charge, and the layer was put at the interface by hand. The potentials have no explicit long-range electrostatics. PET-MAD's energies favour large dipoles more than r²SCAN's do, so it probably exaggerates differences between layers. The slab's free faces can set its gap. The melt's height is fixed by an assumed volume for each oxide, which the added thickness mostly repeats.", "note": "This is one small glass. Its step scatters from glass to glass by 0.6 to 1.2 V, depending on the layer, so only the mean of many is a prediction. A state's shares are as our DFT code divides it among the atoms, and another division would give other shares.", "caution": "Some of these results are doubtful; see the notes after them.", "zero_of_the_shifts": "The blank only adds HfO₂ to HfO₂, which should shift nothing, yet its vacuum step lies 0.26 ± 0.05 V from that of the stack with no layer, for an unknown cause. So the zero of these shifts is unsure by about that much, and those from the blank were mostly more negative than the measured ones.", "threshold_shift_of_all_cells_V": {"mean": -0.629, "standard_error": 0.072, "cells": 127, "mean_from_the_stack_with_no_layer": -0.373}, "r2SCAN": {"vacuum_step_hafnia_less_silica_eV": -0.512, "slab_gap_eV": 4.073, "highest_filled_state_shares": {"O": 0.95, "Si": 0.0, "Hf": 0.05, "La": 0.0, "Sm": 0.0}, "lowest_empty_state_shares": {"O": 0.33, "Si": 0.03, "Hf": 0.02, "La": 0.61, "Sm": 0.01}, "threshold_shift_V": -1.106, "largest_force_left_eV_per_angstrom": 0.41, "dopants": {"La": {"effective_coordination_number": 5.86, "oxygen_bond_angstrom": 2.451, "share_of_its_oxygens_on_Si": 0.63, "share_of_its_oxygens_on_Hf": 0.57}, "Sm": {"effective_coordination_number": 6.7, "oxygen_bond_angstrom": 2.405, "share_of_its_oxygens_on_Si": 0.5, "share_of_its_oxygens_on_Hf": 0.58}}, "Si_O_Si_bridges": 38, "oxygens_on_one_Si": 21, "O_O_bonds": 0}, "structure_from_the_learned_potentials": {"cell_angstrom": [10.5, 10.5, 30.0], "elements": "O O O O O O Si Si O Si Si O Si Si O O O Si O O O O O Si O Si O O O O O O Si O O Si Si Si O Si O O O O Si O O O Si O O Si Si Si O Si O O O Si O Si O O O Si O O O Si O O O Hf O Hf O O Hf O O O O O Hf Hf O O O O O O Hf O Hf O O O O Hf O O O O O O Hf Hf Hf Hf O O Hf O O O Hf Hf O O O Hf O O O Hf Hf Hf O Hf O O O Hf Hf O O Hf O O O O O Hf O O La La O La Sm O O La O O O O O Sm O La O La", "tags": "01001011010111000000111110000110010111011001010100001110001000111111111121122112221212221211211211112221111212112222212221212222212112111211211111111111111111111111", "positions_angstrom": [[6.141, 8.973, 7.616], [8.019, 8.178, 15.684], [9.391, 1.949, 9.376], [10.166, 5.298, 6.57], [1.137, 7.822, 10.165], [6.963, 2.756, 8.729], [8.298, 3.214, 9.531], [10.032, 0.003, 12.672], [1.742, 6.793, 5.798], [4.504, 8.836, 10.797], [8.683, 5.002, 7.176], [2.801, 2.167, 14.776], [9.242, 6.307, 13.197], [0.527, 0.601, 17.731], [5.403, 3.307, 6.771], [3.148, 7.397, 7.975], [1.824, 9.548, 8.299], [3.17, 6.574, 6.57], [3.683, 3.306, 8.749], [4.172, 9.455, 9.366], [8.093, 3.364, 11.125], [5.509, 9.818, 11.566], [1.855, 6.893, 12.542], [3.391, 3.522, 10.364], [5.008, 7.34, 10.573], [0.199, 6.823, 6.32], [8.494, 9.266, 6.892], [4.538, 7.1, 5.842], [6.724, 8.22, 5.321], [2.876, 6.521, 14.808], [0.343, 1.39, 12.886], [7.877, 6.436, 6.955], [0.592, 8.653, 8.886], [1.288, 4.525, 13.908], [10.077, 9.801, 9.37], [9.031, 0.406, 9.846], [1.502, 6.14, 13.985], [8.1, 8.788, 14.206], [7.638, 0.006, 9.13], [1.599, 8.192, 11.659], [1.085, 1.333, 16.393], [3.407, 5.007, 6.822], [8.854, 4.558, 8.75], [3.533, 5.139, 10.547], [5.357, 8.448, 6.259], [9.88, 5.819, 11.818], [4.016, 9.436, 6.601], [9.526, 3.399, 16.872], [8.147, 7.855, 6.11], [7.968, 3.675, 6.491], [6.979, 1.038, 6.783], [7.304, 10.127, 7.604], [1.211, 6.881, 17.49], [5.028, 5.753, 10.247], [6.725, 1.433, 12.681], [4.506, 4.257, 7.738], [0.11, 7.644, 7.722], [5.345, 5.358, 8.651], [8.018, 8.004, 19.491], [3.329, 9.028, 8.05], [9.567, 7.525, 5.342], [6.842, 2.643, 7.119], [6.03, 5.073, 11.284], [6.631, 3.328, 17.185], [3.1, 8.958, 11.689], [5.948, 0.076, 12.956], [1.988, 2.936, 10.912], [10.142, 1.635, 18.579], [10.152, 9.845, 17.385], [2.359, 0.796, 15.512], [8.979, 0.262, 11.449], [4.482, 2.764, 11.383], [10.28, 3.571, 24.677], [3.389, 9.278, 18.352], [10.448, 7.696, 20.597], [10.278, 10.261, 23.152], [5.029, 9.143, 22.864], [8.743, 5.208, 18.866], [3.347, 4.095, 19.241], [5.028, 6.421, 22.665], [5.029, 3.891, 22.855], [6.777, 3.572, 24.675], [6.811, 6.018, 17.317], [8.528, 9.146, 22.859], [4.879, 1.199, 20.498], [6.779, 5.01, 23.145], [10.281, 6.377, 24.617], [10.276, 1.128, 24.629], [3.026, 2.438, 20.401], [1.528, 9.141, 22.86], [10.36, 5.141, 20.897], [3.628, 3.702, 16.946], [1.528, 7.669, 24.249], [2.915, 8.202, 19.899], [8.127, 2.006, 17.455], [8.53, 3.896, 22.863], [5.592, 3.621, 14.213], [4.794, 5.406, 18.703], [2.131, 8.146, 17.036], [9.699, 8.968, 19.207], [5.036, 1.17, 22.668], [8.529, 6.424, 22.662], [3.276, 8.817, 24.679], [5.258, 3.02, 19.602], [3.022, 5.161, 20.95], [4.715, 8.272, 17.031], [6.227, 3.388, 12.365], [1.529, 2.422, 24.254], [8.705, 6.382, 20.548], [5.028, 7.67, 24.252], [10.352, 2.474, 20.896], [6.909, 0.82, 16.388], [10.281, 5.008, 23.146], [3.279, 6.374, 24.621], [1.533, 6.418, 22.663], [10.277, 8.818, 24.676], [3.279, 10.255, 23.151], [8.589, 1.207, 20.551], [6.778, 6.378, 24.62], [6.779, 8.819, 24.678], [8.53, 1.176, 22.668], [1.517, 1.218, 20.613], [1.531, 3.889, 22.859], [1.922, 6.049, 18.715], [3.28, 3.569, 24.676], [3.28, 5.007, 23.146], [8.528, 7.674, 24.247], [5.03, 2.424, 24.25], [3.281, 1.127, 24.62], [6.606, 4.537, 18.983], [1.525, 1.169, 22.671], [8.057, 2.82, 19.401], [7.022, 5.258, 20.873], [6.779, 10.261, 23.153], [10.136, 3.729, 19.308], [1.756, 0.167, 18.737], [3.209, 0.07, 21.081], [8.529, 2.423, 24.254], [6.748, 0.488, 21.058], [10.186, 10.357, 20.821], [6.783, 1.129, 24.628], [4.591, 0.39, 13.798], [4.947, 10.424, 18.917], [1.795, 6.766, 20.608], [1.449, 3.537, 18.518], [9.204, 9.972, 13.954], [10.423, 3.688, 12.015], [8.859, 5.776, 16.329], [0.908, 5.706, 16.42], [4.811, 5.683, 16.439], [5.144, 2.183, 15.813], [8.325, 7.647, 13.072], [10.49, 6.801, 14.242], [6.816, 9.159, 17.535], [10.242, 7.379, 17.955], [8.521, 5.08, 13.972], [2.017, 10.168, 14.432], [3.52, 0.225, 16.485], [8.165, 0.134, 18.85], [1.482, 3.636, 16.174], [6.62, 9.422, 13.891], [2.719, 1.185, 12.499], [0.635, 9.375, 12.2], [3.698, 8.693, 14.929]]}, "structure_after_r2SCAN": {"cell_angstrom": [10.5, 10.5, 30.0], "elements": "O O O O O O Si Si O Si Si O Si Si O O O Si O O O O O Si O Si O O O O O O Si O O Si Si Si O Si O O O O Si O O O Si O O Si Si Si O Si O O O Si O Si O O O Si O O O Si O O O Hf O Hf O O Hf O O O O O Hf Hf O O O O O O Hf O Hf O O O O Hf O O O O O O Hf Hf Hf Hf O O Hf O O O Hf Hf O O O Hf O O O Hf Hf Hf O Hf O O O Hf Hf O O Hf O O O O O Hf O O La La O La Sm O O La O O O O O Sm O La O La", "tags": "01001011010111000000111110000110010111011001010100001110001000111111111121122112221212221211211211112221111212112222212221212222212112111211211111111111111111111111", "positions_angstrom": [[6.141, 8.973, 7.616], [7.923, 7.966, 15.395], [9.391, 1.949, 9.376], [10.166, 5.298, 6.57], [1.163, 7.793, 10.147], [6.963, 2.756, 8.729], [8.289, 3.212, 9.523], [10.052, 0.022, 12.596], [1.742, 6.793, 5.798], [4.57, 8.849, 10.777], [8.683, 5.002, 7.176], [2.725, 1.987, 14.547], [8.965, 6.139, 12.857], [0.427, 0.374, 17.44], [5.403, 3.307, 6.771], [3.148, 7.397, 7.975], [1.824, 9.548, 8.299], [3.17, 6.574, 6.57], [3.683, 3.306, 8.749], [4.172, 9.455, 9.366], [8.128, 3.329, 11.103], [5.518, 9.957, 11.459], [1.578, 7.112, 12.743], [3.532, 3.512, 10.39], [5.097, 7.369, 10.541], [0.199, 6.823, 6.32], [8.494, 9.266, 6.892], [4.538, 7.1, 5.842], [6.724, 8.22, 5.321], [2.873, 6.329, 14.605], [0.309, 1.422, 12.865], [7.877, 6.436, 6.955], [0.592, 8.653, 8.886], [1.19, 4.456, 13.698], [10.077, 9.801, 9.37], [9.027, 0.407, 9.838], [1.278, 6.046, 14.082], [8.089, 8.649, 13.958], [7.638, 0.006, 9.13], [1.589, 8.241, 11.639], [0.992, 1.094, 16.108], [3.407, 5.007, 6.822], [8.854, 4.558, 8.75], [3.592, 5.147, 10.572], [5.357, 8.448, 6.259], [9.75, 5.685, 11.556], [4.016, 9.436, 6.601], [9.479, 3.227, 16.511], [8.147, 7.855, 6.11], [7.968, 3.675, 6.491], [6.979, 1.038, 6.783], [7.304, 10.127, 7.604], [1.07, 6.818, 17.142], [5.077, 5.772, 10.246], [6.723, 1.567, 12.851], [4.506, 4.257, 7.738], [0.11, 7.644, 7.722], [5.345, 5.358, 8.651], [7.926, 7.806, 19.224], [3.329, 9.028, 8.05], [9.567, 7.525, 5.342], [6.842, 2.643, 7.119], [6.114, 5.146, 11.27], [6.647, 3.195, 16.928], [3.178, 8.845, 11.701], [5.986, 0.152, 12.886], [2.114, 2.862, 10.847], [10.083, 1.46, 18.264], [10.002, 9.663, 17.075], [2.3, 0.597, 15.269], [8.926, 0.276, 11.436], [4.631, 2.819, 11.388], [10.183, 3.367, 24.384], [3.324, 9.084, 18.067], [10.379, 7.476, 20.232], [10.181, 10.058, 22.859], [4.932, 8.939, 22.572], [8.649, 5.016, 18.59], [3.295, 3.835, 18.938], [4.931, 6.217, 22.373], [4.932, 3.688, 22.563], [6.68, 3.368, 24.382], [6.71, 5.936, 17.085], [8.431, 8.943, 22.566], [4.792, 0.964, 20.21], [6.682, 4.806, 22.853], [10.184, 6.174, 24.324], [10.179, 0.924, 24.336], [2.944, 2.169, 20.047], [1.431, 8.938, 22.567], [10.252, 4.943, 20.639], [3.528, 3.486, 16.756], [1.431, 7.465, 23.956], [2.866, 7.957, 19.588], [8.112, 1.814, 17.184], [8.432, 3.693, 22.57], [5.458, 3.774, 14.24], [4.713, 5.19, 18.447], [1.991, 8.084, 16.724], [9.594, 8.778, 18.916], [4.939, 0.967, 22.375], [8.432, 6.22, 22.37], [3.179, 8.614, 24.386], [5.202, 2.789, 19.315], [2.906, 4.932, 20.62], [4.606, 8.074, 16.736], [6.426, 3.608, 12.5], [1.432, 2.219, 23.961], [8.611, 6.192, 20.268], [4.931, 7.467, 23.959], [10.277, 2.251, 20.62], [6.887, 0.618, 16.179], [10.184, 4.804, 22.853], [3.182, 6.171, 24.328], [1.436, 6.215, 22.37], [10.18, 8.615, 24.383], [3.182, 10.052, 22.858], [8.487, 0.998, 20.279], [6.681, 6.174, 24.327], [6.682, 8.616, 24.385], [8.433, 0.972, 22.375], [1.428, 0.978, 20.332], [1.434, 3.686, 22.566], [1.713, 5.925, 18.338], [3.183, 3.365, 24.383], [3.183, 4.804, 22.853], [8.431, 7.47, 23.955], [4.933, 2.22, 23.957], [3.184, 0.923, 24.328], [6.515, 4.347, 18.725], [1.428, 0.965, 22.378], [8.004, 2.617, 19.136], [6.938, 5.052, 20.604], [6.682, 10.058, 22.86], [10.056, 3.546, 19.094], [1.628, -0.091, 18.457], [3.12, -0.162, 20.784], [8.432, 2.22, 23.962], [6.654, 0.264, 20.773], [10.095, 10.147, 20.542], [6.686, 0.925, 24.335], [4.594, 0.344, 13.699], [4.879, 10.202, 18.628], [1.723, 6.546, 20.286], [1.338, 3.406, 18.271], [9.315, 9.74, 13.803], [10.563, 3.628, 11.78], [8.671, 5.574, 16.093], [0.884, 5.74, 15.911], [4.721, 5.443, 16.11], [5.084, 1.978, 15.597], [8.157, 7.547, 12.755], [10.088, 6.467, 14.052], [6.724, 8.91, 17.276], [10.068, 7.203, 17.566], [8.041, 4.92, 13.482], [1.989, 9.984, 14.171], [3.442, 0.058, 16.267], [8.107, -0.08, 18.602], [1.345, 3.435, 15.899], [6.683, 9.436, 13.693], [2.755, 1.061, 12.309], [0.747, 9.6, 11.916], [3.645, 8.491, 14.625]]}, "notes_on_the_results": {"known_limit": "Where our DFT code holds a lanthanide's 4f shell in the core, it uses pslibrary's PAW files with an added f projector. That projector was set by agreement with VASP, so a repeat in VASP isn't wholly independent. "}, "run_times": ["melt and quench of 2 cells with the learned potential PET-MAD, 64 runs (164 atoms): 2,258 to 6,462 s each on 4 vCPUs (AMD EPYC, Intel Xeon).", "r²SCAN relaxation in our DFT code, 128 runs (164 atoms): 135 to 974 s each on 16 vCPUs (AMD EPYC, Intel Xeon).", "HSE06 single point in our DFT code, 4 runs (164 atoms): 419 to 680 s each on 16 vCPUs (AMD EPYC, Intel Xeon)."]}